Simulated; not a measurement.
{"formula": "BaAgCu2F8", "space_group": "I-4", "property": "Bader charges", "method": {"name": "r²SCAN+U (U = 3 eV on Cu), with Bader's analysis of the density", "program": "our DFT code", "known_error": "In our tests on over 100 crystals, our DFT code's and VASP's mean charges of an element differed by 0.01 e in the median, and by about 0.3 e at most, in perchlorates, where our DFT code's match a calculation with all the electrons."}, "notes": ["A Bader charge is not an oxidation state: in a salt it's usually smaller, and in an alloy it also counts how the atoms share the space.", "Our own script averages the atoms' charges, and gives any maximum of the density on a bond between two like atoms of a non-metal or metalloid to those atoms.", "Electrons between the atoms, as in an electride, count as an atom's unless the density has a maximum there.", "The remaining notes are on the crystal's structure and ground state.", "r²SCAN+U can choose the wrong magnetic order, or give one to a crystal that really has none."], "caution": "The crystal's structure or ground state is in some doubt; see the notes after the results.", "structure": {"cell": {"a": 5.724, "c": 9.81}, "sites": [["Ag", "2a", 0, 0, 0], ["Ba", "2c", 0, 0.5, 0.25], ["Cu", "2b", 0, 0, 0.5], ["Cu", "2d", 0, 0.5, 0.75], ["F", "8g", 0.0731, 0.1925, 0.7602], ["F", "8g", 0.1598, 0.7095, 0.4867]], "relaxed_in": "r²SCAN+U (U = 3 eV on Cu)", "starting_structure": "a calculated one from the Alexandria database"}, "values": {"mean_charges_e": {"Ag": 1.08, "Ba": 1.76, "Cu": 1.43, "F": -0.71}, "mean_basin_volumes_Å3": {"Ag": 16.0, "Ba": 23.4, "Cu": 10.1, "F": 12.6}}, "ground_state": {"method": "r²SCAN+U", "program": "our DFT code", "energy_above_hull_meV_per_atom": 125, "magnetic_order": "ferrimagnetic", "kind_of_order_is_decided_in_this_method": false}, "notes_on_the_results": {"notes": ["The remaining notes are on the crystal's structure and ground state.", "The magnetic order is undecided, since the lowest states are too close to rank with confidence.", "The crystal comes out as a metal with its U, which suits insulators: a U favours moments, and an order of charges or orbitals that would open a gap can be missed."]}, "run_times": {"this_property": ["Our DFT code, r²SCAN+U single point with Bader charges (12 atoms, 576 k-points, spin-polarised): 53 s on 16 vCPUs (AMD EPYC)."]}}